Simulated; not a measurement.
{"series": "Loss of NEtMe from M(NEtMe)2 as a radical, in the gas", "what_changes": "the central atom, M", "about": "These values are gathered from the members' own records, and the series may have further members that aren't given here. A pair of members is compared in the methods that have both. The methods disagree on it if two put it in opposite orders, each by more than any stated margin, and it's otherwise too close to tell if one is within that margin. Signs are counted likewise. A percentage is null where the mean size is within the margin. Agreement between methods doesn't show that they're right.", "quantities": [{"quantity": "the reaction's enthalpy at 298 K, in kJ/mol", "methods_and_checks": ["Single points, in Gaussian bases, on PBE0-D3(BJ) structures, with shared vibrational and spin–orbit terms. CCSD(T) is in a triple-zeta basis, with MP2's correction to quadruple zeta. A member may never have been made. The check that follows covers only the members that are marked as within it. On 36 measured main-group bond enthalpies (nearly all to H, halogens or alkyls, and none of them to Ga or In), ωB97M-V is off by a mean of 10 kJ/mol (3.1%), and passes the marks that were set beforehand."], "members": [{"member": "Be(NEtMe)2", "ωB97M-V": 442.3, "PBE0-D3(BJ)": 410.7, "r²SCAN-D4": 396.9, "ωB97M(2)": 428.8, "CCSD(T)": 434.7}, {"member": "Mg(NEtMe)2", "ωB97M-V": 296.8, "PBE0-D3(BJ)": 271.2, "r²SCAN-D4": 263.7, "ωB97M(2)": 284.5, "CCSD(T)": 297.8}, {"member": "Sr(NEtMe)2", "ωB97M-V": 262.4, "PBE0-D3(BJ)": 243.7, "r²SCAN-D4": 238.3, "ωB97M(2)": 251.8, "CCSD(T)": 264.2}, {"member": "Ba(NEtMe)2", "ωB97M-V": 267.9, "PBE0-D3(BJ)": 250.1, "r²SCAN-D4": 245.5, "ωB97M(2)": 256.5, "CCSD(T)": 259.8}, {"member": "Zn(NEtMe)2", "ωB97M-V": 296.9, "PBE0-D3(BJ)": 280.1, "r²SCAN-D4": 272.0, "ωB97M(2)": 306.3, "CCSD(T)": 317.5}, {"member": "Cd(NEtMe)2", "note": "The DFT code warned of Cd(NEtMe) in CCSD(T) (reference not lowest), so that method's value is less sure.", "ωB97M-V": 232.0, "PBE0-D3(BJ)": 202.8, "r²SCAN-D4": 189.4, "ωB97M(2)": 236.1, "CCSD(T)": 227.6}, {"member": "Ge(NEtMe)2", "ωB97M-V": 283.5, "PBE0-D3(BJ)": 272.9, "r²SCAN-D4": 264.6, "ωB97M(2)": 293.9, "CCSD(T)": 289.1}, {"member": "Sn(NEtMe)2", "ωB97M-V": 247.7, "PBE0-D3(BJ)": 236.8, "r²SCAN-D4": 230.0, "ωB97M(2)": 257.2, "CCSD(T)": 254.0}, {"member": "Pb(NEtMe)2", "ωB97M-V": 186.4, "PBE0-D3(BJ)": 178.9, "r²SCAN-D4": 171.6, "ωB97M(2)": 197.7, "CCSD(T)": 196.1}, {"member": "S(NEtMe)2", "ωB97M-V": 199.7, "PBE0-D3(BJ)": 189.4, "r²SCAN-D4": 171.2, "ωB97M(2)": 206.0, "CCSD(T)": 202.1}, {"member": "Se(NEtMe)2", "ωB97M-V": 173.3, "PBE0-D3(BJ)": 165.5, "r²SCAN-D4": 149.4, "ωB97M(2)": 184.5, "CCSD(T)": 182.5}, {"member": "Te(NEtMe)2", "ωB97M-V": 169.9, "PBE0-D3(BJ)": 162.8, "r²SCAN-D4": 145.8, "ωB97M(2)": 180.7, "CCSD(T)": 180.7}], "agreement": {"margin": 4.0, "all methods": {"on_each_member's_sign": {"agree": 12, "disagree": 0}, "on_each_pair's_order": {"agree": 59, "disagree": 3, "too_close_to_tell": 4}}, "PBE0-D3(BJ) against ωB97M-V": {"on_each_member's_sign": {"agree": 12, "disagree": 0}, "on_each_pair's_order": {"agree": 63, "disagree": 0, "too_close_to_tell": 3}, "mean_difference": -16.2, "mean_absolute_difference_as_percent_of_the_mean_size": 6.3, "mean_absolute_difference_in_changes_between_members_as_percent_of_their_mean_size": 12.2}, "r²SCAN-D4 against ωB97M-V": {"on_each_member's_sign": {"agree": 12, "disagree": 0}, "on_each_pair's_order": {"agree": 62, "disagree": 0, "too_close_to_tell": 4}, "mean_difference": -26.7, "mean_absolute_difference_as_percent_of_the_mean_size": 10.5, "mean_absolute_difference_in_changes_between_members_as_percent_of_their_mean_size": 12.8}, "ωB97M(2) against ωB97M-V": {"on_each_member's_sign": {"agree": 12, "disagree": 0}, "on_each_pair's_order": {"agree": 61, "disagree": 2, "too_close_to_tell": 3}, "mean_difference": 2.1, "mean_absolute_difference_as_percent_of_the_mean_size": 3.9, "mean_absolute_difference_in_changes_between_members_as_percent_of_their_mean_size": 14.1}, "CCSD(T) against ωB97M-V": {"on_each_member's_sign": {"agree": 12, "disagree": 0}, "on_each_pair's_order": {"agree": 63, "disagree": 1, "too_close_to_tell": 2}, "mean_difference": 3.94, "mean_absolute_difference_as_percent_of_the_mean_size": 2.9, "mean_absolute_difference_in_changes_between_members_as_percent_of_their_mean_size": 11.8}}}, {"quantity": "the length of the bond that breaks, in Å", "methods_and_checks": ["Relaxed in PBE0-D3(BJ), in the DFT code. On 33 measured gas-phase bond lengths, PBE0-D3(BJ) is off by a mean of 0.009 Å (0.5%), and passes the marks that were set beforehand."], "members": [{"member": "Be(NEtMe)2", "PBE0-D3(BJ)": 1.511}, {"member": "Mg(NEtMe)2", "PBE0-D3(BJ)": 1.905}, {"member": "Sr(NEtMe)2", "PBE0-D3(BJ)": 2.303}, {"member": "Ba(NEtMe)2", "PBE0-D3(BJ)": 2.411}, {"member": "Zn(NEtMe)2", "PBE0-D3(BJ)": 1.795}, {"member": "Cd(NEtMe)2", "PBE0-D3(BJ)": 2.0}, {"member": "Ge(NEtMe)2", "PBE0-D3(BJ)": 1.842}, {"member": "Sn(NEtMe)2", "PBE0-D3(BJ)": 2.044}, {"member": "Pb(NEtMe)2", "PBE0-D3(BJ)": 2.14}, {"member": "S(NEtMe)2", "PBE0-D3(BJ)": 1.676}, {"member": "Se(NEtMe)2", "PBE0-D3(BJ)": 1.835}, {"member": "Te(NEtMe)2", "PBE0-D3(BJ)": 2.003}]}]}